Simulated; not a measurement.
{"formula": "Ba2Si", "space_group": "Pnma", "property": "vacancy", "of": {"defect": "Si vacancy", "charge": 0}, "method": {"name": "r²SCAN supercell, relaxed in a fixed cell", "program": "dft", "known_error": "In 25 pure metals the vacancy's energy was 0.3 eV from the measured one on average and up to 1.1 eV off, and five vacancies other than O's in compounds with a gap were 0.2 to 1.1 eV too low; no alloy or metallic compound was checked, and of magnetic compounds only two oxides, whose O vacancies were 0.3 and 0.9 eV too high."}, "notes": ["It is in a supercell of 72 atoms that repeats every 13.2 Å.", "In the compound the chemical potential of Si is at most its element's, and wherever it is lower, the vacancy costs less by as much.", "This functional tends to spread electrons that may really be localised, with a distortion and a deep level, and no starting structure was made to localise a single one.", "Only the neutral defect was calculated, though in a crystal with a gap a charged one may cost less."], "caution": "Some of these results are doubtful; see the notes after them.", "values": {"formation_energy_with_its_atom_put_in_its_element_eV": 1.58, "the_same_with_no_atom_moved_eV": 1.86, "element_as": "Si (space group Fd-3m)", "change_of_net_moment_muB": null}, "structure": {"cell": {"a": 8.465, "b": 5.411, "c": 10.121}, "sites": [["Ba", "4c", 0.0189, 0.25, 0.1715], ["Ba", "4c", 0.1464, 0.25, 0.5835], ["Si", "4c", 0.2492, 0.25, 0.9003]], "relaxed_in": "r²SCAN", "starting_structure": "a calculated one from the Materials Project"}, "ground_state": {"method": "r²SCAN", "program": "dft", "energy_above_hull_meV_per_atom": 0, "magnetic_order": "none"}, "notes_on_the_results": {"notes": ["Relaxing moves the nearest atoms: 7 Ba by between 0.07 Å inwards and 0.25 Å outwards.", "It has no moment. A state with 1.5 μB lies 0.24 eV lower in this cell. It was set aside, since it lies higher once each has its estimated correction for band filling. That estimate is rough for such a vacancy, so its moment is unsure. The crystal's gap in r²SCAN is 0.16 eV, and the vacancy leaves 2.0 electrons in the conduction band or near it. Electrons or holes crowd the band of so small a cell, and an estimate of that, 0.47 eV, has been taken off the energy. Even so, the vacancy's energy can lie 0.5 eV from a lone one's.", "A learned potential (PET-OMat) gave DFT its first guess, and found no other low minimum by pushing the atoms around this vacancy.", "The remaining notes are on the crystal's structure and ground state.", "In r²SCAN, a gap as narrow as this crystal's is often half the real one, or less."]}, "run_times": {"this_property": ["The learned potential PET-OMat, relaxations of a supercell with a vacancy (71 atoms, 1 defect position): 38 s on 16 vCPUs (AMD EPYC).", "r²SCAN relaxation in a fixed cell, 3 runs (4 k-points): from 33 s (72 atoms, 4 steps) to 88 s (71 atoms, spin-polarised, 5 steps) on 16 vCPUs (AMD EPYC), summing to 2.7 min.", "r²SCAN single point, 4 runs (71 atoms): from 22 s (4 k-points) to 75 s (16 k-points) on 16 vCPUs (AMD EPYC), summing to 4.0 min.", "r²SCAN single point, 2 runs (12 atoms): 9 s (24 k-points) and 19 s (96 k-points) on 4 vCPUs (AMD EPYC).", "Together these used 2.0 vCPU-hours.", "Its runs, timed or not, include those on the perfect crystal, but not any shared ones behind its element's energy."]}}